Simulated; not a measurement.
{"formula": "Cs3AlO3", "space_group": "P2_1/c", "property": "infrared spectrum", "method": {"name": "r²SCAN, from the harmonic vibrations at Γ and the Born charges", "program": "our DFT code", "known_error": "In our tests of r²SCAN on 200 measured infrared and Raman lines of 41 crystals, half of the frequencies were within 1.6% and nine in ten within 7%, soft ones worst, but no intensity was compared with a measurement."}, "notes": ["By symmetry, the optical modes are 21Ag + 21Bg, seen in Raman spectra alone; and 20Au + 19Bu, seen in infrared spectra alone.", "Only a few kinds of bond are examined in naming a mode's motion, so it may also stretch others.", "The lines are at their harmonic, transverse frequencies. Stability away from Γ wasn't calculated. Intensities are areas, averaged over directions and for a mole of the formula as it's written. A relative one has the largest as 100, and is null where symmetry forbids the line. Brackets give the direction of the field that is absorbed. Only the main shares of the kinetic energy are given.", "The remaining notes are on the crystal's structure and ground state.", "The gap in r²SCAN is typically 20 to 30% too narrow, by our tests."], "values": {"infrared_active_lines": 39, "strongest_line_cm-1": 735, "its_intensity_km_per_mol": 656, "total_intensity_km_per_mol": 3032, "highest_polar_longitudinal_frequency_cm-1": 781, "lines": [{"frequency_cm-1": 24, "symmetry": "Au (∥ b)", "relative_intensity": 0, "raman_active": false, "kinetic_energy": "Cs 85%"}, {"frequency_cm-1": 26, "symmetry": "Ag", "relative_intensity": null, "raman_active": true, "kinetic_energy": "Cs 95%"}, {"frequency_cm-1": 34, "symmetry": "Au (∥ b)", "relative_intensity": 0, "raman_active": false, "kinetic_energy": "Cs 89%"}, {"frequency_cm-1": 34, "symmetry": "Bu (⊥ b)", "relative_intensity": 1, "raman_active": false, "kinetic_energy": "Cs 95%"}, {"frequency_cm-1": 38, "symmetry": "Ag", "relative_intensity": null, "raman_active": true, "kinetic_energy": "Cs 98%"}, {"frequency_cm-1": 41, "symmetry": "Bg", "relative_intensity": null, "raman_active": true, "kinetic_energy": "Cs 98%"}, {"frequency_cm-1": 43, "symmetry": "Ag", "relative_intensity": null, "raman_active": true, "kinetic_energy": "Cs 97%"}, {"frequency_cm-1": 46, "symmetry": "Bg", "relative_intensity": null, "raman_active": true, "kinetic_energy": "Cs 93%"}, {"frequency_cm-1": 46, "symmetry": "Bg", "relative_intensity": null, "raman_active": true, "kinetic_energy": "Cs 91%"}, {"frequency_cm-1": 46, "symmetry": "Au (∥ b)", "relative_intensity": 2, "raman_active": false, "kinetic_energy": "Cs 91%"}, {"frequency_cm-1": 47, "symmetry": "Bu (⊥ b)", "relative_intensity": 0, "raman_active": false, "kinetic_energy": "Cs 97%"}, {"frequency_cm-1": 50, "symmetry": "Bu (⊥ b)", "relative_intensity": 0, "raman_active": false, "kinetic_energy": "Cs 92%"}, {"frequency_cm-1": 52, "symmetry": "Au (∥ b)", "relative_intensity": 0, "raman_active": false, "kinetic_energy": "Cs 89%"}, {"frequency_cm-1": 56, "symmetry": "Bg", "relative_intensity": null, "raman_active": true, "kinetic_energy": "Cs 98%"}, {"frequency_cm-1": 56, "symmetry": "Ag", "relative_intensity": null, "raman_active": true, "kinetic_energy": "Cs 97%"}, {"frequency_cm-1": 60, "symmetry": "Au (∥ b)", "relative_intensity": 1, "raman_active": false, "kinetic_energy": "Cs 93%"}, {"frequency_cm-1": 63, "symmetry": "Bu (⊥ b)", "relative_intensity": 1, "raman_active": false, "kinetic_energy": "Cs 92%"}, {"frequency_cm-1": 63, "symmetry": "Ag", "relative_intensity": null, "raman_active": true, "kinetic_energy": "Cs 99%"}, {"frequency_cm-1": 68, "symmetry": "Au (∥ b)", "relative_intensity": 0, "raman_active": false, "kinetic_energy": "Cs 86%"}, {"frequency_cm-1": 68, "symmetry": "Bu (⊥ b)", "relative_intensity": 1, "raman_active": false, "kinetic_energy": "Cs 91%"}, {"frequency_cm-1": 70, "symmetry": "Bg", "relative_intensity": null, "raman_active": true, "kinetic_energy": "Cs 98%"}, {"frequency_cm-1": 70, "symmetry": "Ag", "relative_intensity": null, "raman_active": true, "kinetic_energy": "Cs 94%"}, {"frequency_cm-1": 73, "symmetry": "Bg", "relative_intensity": null, "raman_active": true, "kinetic_energy": "Cs 93%"}, {"frequency_cm-1": 74, "symmetry": "Bu (⊥ b)", "relative_intensity": 0, "raman_active": false, "kinetic_energy": "Cs 95%"}, {"frequency_cm-1": 82, "symmetry": "Bg", "relative_intensity": null, "raman_active": true, "kinetic_energy": "Cs 94%"}, {"frequency_cm-1": 83, "symmetry": "Ag", "relative_intensity": null, "raman_active": true, "kinetic_energy": "Cs 98%"}, {"frequency_cm-1": 84, "symmetry": "Au (∥ b)", "relative_intensity": 0, "raman_active": false, "kinetic_energy": "Cs 94%"}, {"frequency_cm-1": 86, "symmetry": "Bu (⊥ b)", "relative_intensity": 0, "raman_active": false, "kinetic_energy": "Cs 97%"}, {"frequency_cm-1": 88, "symmetry": "Ag", "relative_intensity": null, "raman_active": true, "kinetic_energy": "Cs 98%"}, {"frequency_cm-1": 89, "symmetry": "Au (∥ b)", "relative_intensity": 0, "raman_active": false, "kinetic_energy": "Cs 96%"}, {"frequency_cm-1": 94, "symmetry": "Bg", "relative_intensity": null, "raman_active": true, "kinetic_energy": "Cs 96%"}, {"frequency_cm-1": 94, "symmetry": "Ag", "relative_intensity": null, "raman_active": true, "kinetic_energy": "Cs 97%"}, {"frequency_cm-1": 97, "symmetry": "Bg", "relative_intensity": null, "raman_active": true, "kinetic_energy": "Cs 96%"}, {"frequency_cm-1": 114, "symmetry": "Au (∥ b)", "relative_intensity": 29, "raman_active": false, "kinetic_energy": "O 53%, Cs 28%, Al 18%", "motion": "shifts Al₂O₆ groups"}, {"frequency_cm-1": 119, "symmetry": "Ag", "relative_intensity": null, "raman_active": true, "kinetic_energy": "O 89%", "motion": "turns Al₂O₆ groups"}, {"frequency_cm-1": 124, "symmetry": "Bg", "relative_intensity": null, "raman_active": true, "kinetic_energy": "O 75%, Cs 21%", "motion": "turns Al₂O₆ groups"}, {"frequency_cm-1": 131, "symmetry": "Ag", "relative_intensity": null, "raman_active": true, "kinetic_energy": "O 75%, Al 17%", "motion": "turns Al₂O₆ groups"}, {"frequency_cm-1": 136, "symmetry": "Bg", "relative_intensity": null, "raman_active": true, "kinetic_energy": "O 79%", "motion": "turns Al₂O₆ groups"}, {"frequency_cm-1": 139, "symmetry": "Bu (⊥ b)", "relative_intensity": 43, "raman_active": false, "kinetic_energy": "O 54%, Cs 26%, Al 21%", "motion": "shifts Al₂O₆ groups"}, {"frequency_cm-1": 141, "symmetry": "Au (∥ b)", "relative_intensity": 2, "raman_active": false, "kinetic_energy": "O 49%, Cs 29%, Al 22%", "motion": "shifts Al₂O₆ groups"}, {"frequency_cm-1": 142, "symmetry": "Bu (⊥ b)", "relative_intensity": 44, "raman_active": false, "kinetic_energy": "O 53%, Cs 25%, Al 22%", "motion": "shifts Al₂O₆ groups"}, {"frequency_cm-1": 144, "symmetry": "Au (∥ b)", "relative_intensity": 2, "raman_active": false, "kinetic_energy": "O 54%, Cs 25%, Al 21%", "motion": "shifts Al₂O₆ groups"}, {"frequency_cm-1": 151, "symmetry": "Ag", "relative_intensity": null, "raman_active": true, "kinetic_energy": "O 76%, Al 17%", "motion": "turns Al₂O₆ groups"}, {"frequency_cm-1": 157, "symmetry": "Bg", "relative_intensity": null, "raman_active": true, "kinetic_energy": "O 73%, Al 16%", "motion": "turns Al₂O₆ groups"}, {"frequency_cm-1": 163, "symmetry": "Bu (⊥ b)", "relative_intensity": 0, "raman_active": false, "kinetic_energy": "O 73%, Al 19%"}, {"frequency_cm-1": 167, "symmetry": "Au (∥ b)", "relative_intensity": 0, "raman_active": false, "kinetic_energy": "O 93%", "motion": "bends Al₂O₆ groups"}, {"frequency_cm-1": 174, "symmetry": "Bu (⊥ b)", "relative_intensity": 1, "raman_active": false, "kinetic_energy": "O 70%, Al 20%"}, {"frequency_cm-1": 189, "symmetry": "Bu (⊥ b)", "relative_intensity": 0, "raman_active": false, "kinetic_energy": "O 95%", "motion": "bends Al₂O₆ groups"}, {"frequency_cm-1": 192, "symmetry": "Au (∥ b)", "relative_intensity": 0, "raman_active": false, "kinetic_energy": "O 95%", "motion": "bends Al₂O₆ groups"}, {"frequency_cm-1": 273, "symmetry": "Bg", "relative_intensity": null, "raman_active": true, "kinetic_energy": "O 86%", "motion": "bends Al₂O₆ groups"}, {"frequency_cm-1": 277, "symmetry": "Ag", "relative_intensity": null, "raman_active": true, "kinetic_energy": "O 86%", "motion": "bends Al₂O₆ groups"}, {"frequency_cm-1": 292, "symmetry": "Au (∥ b)", "relative_intensity": 6, "raman_active": false, "kinetic_energy": "O 83%, Al 16%", "motion": "bends Al₂O₆ groups"}, {"frequency_cm-1": 292, "symmetry": "Ag", "relative_intensity": null, "raman_active": true, "kinetic_energy": "O 93%", "motion": "bends Al₂O₆ groups"}, {"frequency_cm-1": 294, "symmetry": "Bg", "relative_intensity": null, "raman_active": true, "kinetic_energy": "O 93%", "motion": "bends Al₂O₆ groups"}, {"frequency_cm-1": 299, "symmetry": "Bu (⊥ b)", "relative_intensity": 5, "raman_active": false, "kinetic_energy": "O 90%", "motion": "bends Al₂O₆ groups"}, {"frequency_cm-1": 306, "symmetry": "Ag", "relative_intensity": null, "raman_active": true, "kinetic_energy": "O 75%, Al 25%", "motion": "bends Al₂O₆ groups"}, {"frequency_cm-1": 308, "symmetry": "Bg", "relative_intensity": null, "raman_active": true, "kinetic_energy": "O 76%, Al 23%", "motion": "bends Al₂O₆ groups"}, {"frequency_cm-1": 343, "symmetry": "Au (∥ b)", "relative_intensity": 4, "raman_active": false, "kinetic_energy": "O 85%", "motion": "bends Al₂O₆ groups"}, {"frequency_cm-1": 348, "symmetry": "Bu (⊥ b)", "relative_intensity": 20, "raman_active": false, "kinetic_energy": "O 88%", "motion": "bends Al₂O₆ groups"}, {"frequency_cm-1": 385, "symmetry": "Bg", "relative_intensity": null, "raman_active": true, "kinetic_energy": "Al 59%, O 40%", "motion": "bends Al₂O₆ groups"}, {"frequency_cm-1": 388, "symmetry": "Ag", "relative_intensity": null, "raman_active": true, "kinetic_energy": "Al 58%, O 41%", "motion": "bends Al₂O₆ groups"}, {"frequency_cm-1": 434, "symmetry": "Bu (⊥ b)", "relative_intensity": 14, "raman_active": false, "kinetic_energy": "O 84%, Al 16%", "motion": "bends Al₂O₆ groups"}, {"frequency_cm-1": 434, "symmetry": "Au (∥ b)", "relative_intensity": 0, "raman_active": false, "kinetic_energy": "O 84%, Al 15%", "motion": "bends Al₂O₆ groups"}, {"frequency_cm-1": 460, "symmetry": "Ag", "relative_intensity": null, "raman_active": true, "kinetic_energy": "O 63%, Al 37%", "motion": "bends Al₂O₆ groups"}, {"frequency_cm-1": 466, "symmetry": "Bg", "relative_intensity": null, "raman_active": true, "kinetic_energy": "O 63%, Al 37%", "motion": "bends Al₂O₆ groups"}, {"frequency_cm-1": 523, "symmetry": "Bg", "relative_intensity": null, "raman_active": true, "kinetic_energy": "O 78%, Al 22%", "motion": "stretches Al–O antisymmetrically"}, {"frequency_cm-1": 524, "symmetry": "Ag", "relative_intensity": null, "raman_active": true, "kinetic_energy": "O 78%, Al 21%", "motion": "stretches Al–O antisymmetrically"}, {"frequency_cm-1": 606, "symmetry": "Au (∥ b)", "relative_intensity": 9, "raman_active": false, "kinetic_energy": "O 63%, Al 37%", "motion": "stretches Al–O"}, {"frequency_cm-1": 607, "symmetry": "Bu (⊥ b)", "relative_intensity": 39, "raman_active": false, "kinetic_energy": "O 75%, Al 25%", "motion": "stretches Al–O"}, {"frequency_cm-1": 613, "symmetry": "Au (∥ b)", "relative_intensity": 43, "raman_active": false, "kinetic_energy": "O 67%, Al 33%", "motion": "stretches Al–O"}, {"frequency_cm-1": 625, "symmetry": "Ag", "relative_intensity": null, "raman_active": true, "kinetic_energy": "O 96%", "motion": "stretches Al–O symmetrically"}, {"frequency_cm-1": 626, "symmetry": "Bg", "relative_intensity": null, "raman_active": true, "kinetic_energy": "O 96%", "motion": "stretches Al–O symmetrically"}, {"frequency_cm-1": 633, "symmetry": "Bu (⊥ b)", "relative_intensity": 21, "raman_active": false, "kinetic_energy": "O 65%, Al 35%", "motion": "stretches Al–O"}, {"frequency_cm-1": 672, "symmetry": "Au (∥ b)", "relative_intensity": 22, "raman_active": false, "kinetic_energy": "O 62%, Al 38%", "motion": "stretches Al–O"}, {"frequency_cm-1": 689, "symmetry": "Bu (⊥ b)", "relative_intensity": 44, "raman_active": false, "kinetic_energy": "O 56%, Al 44%", "motion": "stretches Al–O"}, {"frequency_cm-1": 718, "symmetry": "Bg", "relative_intensity": null, "raman_active": true, "kinetic_energy": "O 51%, Al 49%", "motion": "stretches Al–O"}, {"frequency_cm-1": 718, "symmetry": "Ag", "relative_intensity": null, "raman_active": true, "kinetic_energy": "O 51%, Al 49%", "motion": "stretches Al–O"}, {"frequency_cm-1": 735, "symmetry": "Bu (⊥ b)", "relative_intensity": 100, "raman_active": false, "kinetic_energy": "O 51%, Al 49%", "motion": "stretches Al–O antisymmetrically"}, {"frequency_cm-1": 736, "symmetry": "Au (∥ b)", "relative_intensity": 0, "raman_active": false, "kinetic_energy": "O 51%, Al 49%", "motion": "stretches Al–O antisymmetrically"}, {"frequency_cm-1": 750, "symmetry": "Ag", "relative_intensity": null, "raman_active": true, "kinetic_energy": "O 51%, Al 49%", "motion": "stretches Al–O"}, {"frequency_cm-1": 750, "symmetry": "Bg", "relative_intensity": null, "raman_active": true, "kinetic_energy": "O 52%, Al 48%", "motion": "stretches Al–O"}]}, "structure": {"cell": {"a": 7.922, "b": 12.763, "c": 7.209, "beta": 114.61}, "sites": [["Cs", "4e", 0.019, 0.1509, 0.4369], ["Cs", "4e", 0.2258, 0.0625, 0.0144], ["Cs", "4e", 0.4266, 0.6959, 0.6317], ["Al", "4e", 0.3592, 0.5446, 0.0138], ["O", "4e", 0.1731, 0.5994, 0.8032], ["O", "4e", 0.3346, 0.5614, 0.2421], ["O", "4e", 0.4142, 0.0892, 0.4678]], "relaxed_in": "r²SCAN", "starting_structure": "a calculated one from the Materials Project"}, "ground_state": {"method": "r²SCAN", "program": "our DFT code", "energy_above_hull_meV_per_atom": 0, "magnetic_order": "none"}, "notes_on_the_results": {"notes": ["The Born charges, as means over directions and each element's atoms, are 1.32 for Cs, 2.21 for Al and −2.06 for O. A line's dipole needn't follow from the mean Born charges, since their principal values run from 0.92 to 1.80 for Cs, from 1.77 to 2.64 for Al and from −2.48 to −1.69 for O.", "The remaining notes are on the crystal's structure and ground state.", "An estimate puts this formula's other structure higher. It rests on a stored DFT result in ABINIT's r²SCAN, shifted by a fit to the scale of our DFT code's r²SCAN. Only the shift depends on a structure that a learned potential relaxed."]}, "run_times": {"this_property": ["Our DFT code, r²SCAN DFPT Γ-point phonons, permittivity and Born charges with their ground state (28 atoms, 32 k-points, further k-points of its own for the field's response): 97 s on 16 vCPUs (AMD EPYC)."]}}